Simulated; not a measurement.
{"material": "amorphous Zr₀.₉Sc₀.₁O₁.₉₅ on GaN", "family": "amorphous insulators on GaN and silicon carbide", "design": {"channel": "GaN", "host": "Zr", "guest": "Sc", "share": 0.1, "nitrogen": 0}, "what": "one cell of amorphous Zr₀.₉Sc₀.₁O₁.₉₅", "formula": "Sc4Zr31O68", "method": "Quenched from the melt with the learned potential PET-MAD, which also gave the vibrations, and relaxed with its cell in r²SCAN (our DFT code). The gap with vibrations is from one snapshot, so its difference from the gap at rest is noisy. A gap is at Γ. It passes over one filled level for every 20 anions, and up to as many empty ones that are spread over fewer than ten atoms. The optical permittivity is from r²SCAN in VASP.", "check_against_measurements": {"summary": "Barriers for holes were compared with 18 photoemission values from three groups, mostly of simple oxides on GaN. A change of insulator within one group's values was 0.63 eV off, against 1.03 eV for predicting no change, but among the metal oxides alone it was hardly better than predicting no change. Barriers for electrons failed the same check (1.6 eV off, no better than no change), and oxynitrides, the interface's own dipole and the other properties are unchecked.", "properties": {"barrier for holes": {"bar": "missed, with an error in a change of 0.63 eV, where 0.5 was allowed and predicting no change gives 1.03", "least_change_taken_as_resolved": "0.65 eV"}}, "failed": {"barrier for electrons": "an error in a change of 1.63 eV, against a bar of 0.50 and 1.60 for predicting no change"}}, "known_limit": "Against 12 measured cases on GaN and SiC, ten of this method's conduction edges were within about 0.8 eV, as often high as low. MgO's was about 3 eV too low, and that of an oxide of Al and Ti 1.5 eV too high. So a change in the barrier for electrons between insulators was no better than predicting none.", "caveats": ["By our own rule, a cell is partly crystallised if its cations' strongest Bragg peak is over half a perfect crystal's. Glassy ones have 0.15 to 0.4 of it, and some lie between.", "The hybrid's gaps of these glasses can miss those of real films by about 2 eV either way. Silica's is 9.9 eV against a measured 8.9 (Afanas'ev and Stesmans, 2000), and MgO's barriers on GaN are 2.3 eV for holes and 0.1 for electrons, against a measured 1.2 and 2.8 (Supardan and colleagues, 2019)."], "quench_ps": 13.8, "partly_crystallised": false, "density_g_cm3": 5.231, "optical_permittivity_zz": 4.615, "gap_ev": {"r2scan": 4.214, "hse06": 5.303, "dielectric_dependent_pbe0": 5.751, "dielectric_dependent_pbe0_with_vibrations": 5.587}, "cations": {"Sc": {"anions_around": 5.75, "median_bond_angstrom": 2.081}, "Zr": {"anions_around": 6.677, "median_bond_angstrom": 2.128}}, "largest_force_left_ev_angstrom": 0.032, "structure_from_learned_potential": {"lattice_angstrom": [[10.967, 0.0, 0.0], [0.0, 10.967, 0.0], [0.0, 0.0, 10.967]], "sites_fractional": [["Sc", 0.697, 0.5323, 0.7461], ["O", 0.6446, 0.3198, 0.1607], ["Zr", 0.2364, 0.2376, 0.3283], ["Zr", 0.2528, 0.4472, 0.1391], ["Zr", 0.7566, 0.6234, 0.4137], ["Zr", 0.2279, 0.0933, 0.5881], ["O", 0.0559, 0.7849, 0.3633], ["O", 0.1179, 0.0794, 0.283], ["O", 0.9286, 0.0749, 0.1006], ["O", 0.5158, 0.5295, 0.4363], ["O", 0.5669, 0.5486, 0.0216], ["O", 0.3638, 0.6842, 0.5178], ["Zr", 0.9614, 0.5076, 0.9394], ["O", 0.636, 0.5865, 0.2548], ["Zr", 0.1829, 0.9097, 0.3114], ["O", 0.8713, 0.5681, 0.781], ["O", 0.3706, 0.3367, 0.4378], ["Zr", 0.7872, 0.0478, 0.6974], ["O", 0.1014, 0.6017, 0.8466], ["Zr", 0.4456, 0.6513, 0.9159], ["Sc", 0.6213, 0.7705, 0.6333], ["Zr", 0.9634, 0.7383, 0.2065], ["O", 0.3479, 0.8384, 0.2813], ["O", 0.9057, 0.6759, 0.5357], ["O", 0.0471, 0.6222, 0.0752], ["O", 0.7607, 0.8853, 0.583], ["Zr", 0.5411, 0.9641, 0.8452], ["O", 0.1364, 0.2298, 0.4832], ["O", 0.9935, 0.4452, 0.5279], ["O", 0.1137, 0.1673, 0.7096], ["O", 0.8981, 0.241, 0.4243], ["Zr", 0.4931, 0.1567, 0.4858], ["O", 0.1999, 0.2515, 0.1341], ["O", 0.1124, 0.4009, 0.9939], ["Zr", 0.9277, 0.1139, 0.2902], ["Zr", 0.7092, 0.9368, 0.3987], ["O", 0.6088, 0.1139, 0.7687], ["O", 0.5712, 0.3148, 0.6007], ["O", 0.1547, 0.422, 0.2978], ["Zr", 0.1618, 0.7357, 0.9733], ["Zr", 0.8025, 0.9757, 0.0017], ["O", 0.9154, 0.5763, 0.2877], ["Zr", 0.6946, 0.3963, 0.0083], ["O", 0.0432, 0.4011, 0.7636], ["O", 0.5789, 0.6616, 0.7841], ["Zr", 0.4915, 0.2742, 0.7821], ["O", 0.3899, 0.9962, 0.9473], ["O", 0.8748, 0.338, 0.9736], ["O", 0.3928, 0.157, 0.6473], ["O", 0.2121, 0.5048, 0.6343], ["Zr", 0.3807, 0.4822, 0.5572], ["Zr", 0.6723, 0.6895, 0.1008], ["O", 0.1134, 0.8387, 0.1473], ["O", 0.1486, 0.1157, 0.9575], ["O", 0.3811, 0.5596, 0.2384], ["O", 0.0538, 0.8554, 0.9027], ["O", 0.9627, 0.977, 0.6648], ["Zr", 0.0717, 0.0153, 0.8205], ["O", 0.7713, 0.437, 0.4069], ["O", 0.6459, 0.38, 0.8326], ["O", 0.3353, 0.761, 0.0408], ["Zr", 0.44, 0.8971, 0.1139], ["Zr", 0.5247, 0.4217, 0.2823], ["O", 0.8028, 0.7819, 0.3137], ["O", 0.3074, 0.2797, 0.8555], ["O", 0.3084, 0.527, 0.9729], ["O", 0.8928, 0.0793, 0.8674], ["O", 0.6897, 0.5999, 0.5861], ["O", 0.7245, 0.9162, 0.8294], ["Zr", 0.282, 0.7987, 0.6498], ["O", 0.5649, 0.8014, 0.211], ["Zr", 0.7334, 0.2873, 0.5115], ["Sc", 0.5913, 0.1355, 0.2036], ["O", 0.8273, 0.8057, 0.0753], ["Zr", 0.0217, 0.5754, 0.6584], ["O", 0.3039, 0.716, 0.8086], ["Zr", 0.9668, 0.4123, 0.3481], ["O", 0.2302, 0.9606, 0.7275], ["O", 0.4156, 0.4536, 0.7375], ["O", 0.9072, 0.9786, 0.4145], ["Zr", 0.4627, 0.6966, 0.344], ["O", 0.4784, 0.8772, 0.6918], ["O", 0.63, 0.0182, 0.045], ["Zr", 0.0235, 0.2303, 0.0373], ["O", 0.8342, 0.2351, 0.6602], ["O", 0.6857, 0.0998, 0.5279], ["O", 0.5903, 0.2599, 0.3658], ["O", 0.4077, 0.0765, 0.1659], ["O", 0.3899, 0.3306, 0.1882], ["O", 0.7978, 0.5548, 0.0316], ["O", 0.1791, 0.9251, 0.5033], ["Sc", 0.0089, 0.2833, 0.6199], ["O", 0.3273, 0.0989, 0.4177], ["O", 0.5477, 0.0217, 0.3605], ["Zr", 0.2254, 0.4412, 0.8187], ["O", 0.9671, 0.286, 0.2078], ["O", 0.5549, 0.7968, 0.9802], ["O", 0.5024, 0.2344, 0.9658], ["Zr", 0.9775, 0.8454, 0.5305], ["O", 0.7518, 0.0603, 0.2569], ["O", 0.6062, 0.771, 0.4465], ["Zr", 0.3351, 0.1686, 0.0146], ["O", 0.1056, 0.7426, 0.637]]}, "structure_after_r2scan": {"lattice_angstrom": [[10.765, 0.056, -0.144], [0.056, 11.037, -0.323], [-0.144, -0.323, 10.955]], "sites_fractional": [["Sc", 0.6806, 0.5042, 0.7303], ["O", 0.649, 0.3276, 0.1577], ["Zr", 0.2234, 0.2399, 0.3262], ["Zr", 0.25, 0.4538, 0.1358], ["Zr", 0.753, 0.6122, 0.4187], ["Zr", 0.2298, 0.1007, 0.5825], ["O", 0.0637, 0.7738, 0.3611], ["O", 0.1055, 0.0822, 0.2827], ["O", 0.9211, 0.0729, 0.094], ["O", 0.5111, 0.5321, 0.4461], ["O", 0.578, 0.5696, 0.0287], ["O", 0.3538, 0.6895, 0.5182], ["Zr", 0.9652, 0.507, 0.9399], ["O", 0.6196, 0.5895, 0.2614], ["Zr", 0.1743, 0.9141, 0.3135], ["O", 0.8577, 0.5571, 0.7909], ["O", 0.3634, 0.3487, 0.4178], ["Zr", 0.788, 0.0547, 0.6832], ["O", 0.0943, 0.6105, 0.8516], ["Zr", 0.4495, 0.6585, 0.9196], ["Sc", 0.6396, 0.7731, 0.6565], ["Zr", 0.9647, 0.7197, 0.2081], ["O", 0.3397, 0.8406, 0.2797], ["O", 0.91, 0.6811, 0.5344], ["O", 0.0712, 0.615, 0.0821], ["O", 0.7715, 0.8898, 0.5699], ["Zr", 0.5514, 0.9863, 0.8657], ["O", 0.1382, 0.2433, 0.4888], ["O", 0.9666, 0.446, 0.5378], ["O", 0.123, 0.1782, 0.7121], ["O", 0.8996, 0.2358, 0.4236], ["Zr", 0.4933, 0.1301, 0.4654], ["O", 0.1972, 0.2486, 0.1373], ["O", 0.1164, 0.3937, 0.9889], ["Zr", 0.9109, 0.1043, 0.2835], ["Zr", 0.7006, 0.9186, 0.3909], ["O", 0.6143, 0.1118, 0.7524], ["O", 0.6062, 0.3471, 0.6261], ["O", 0.1479, 0.4216, 0.2976], ["Zr", 0.1546, 0.7473, 0.977], ["Zr", 0.8425, 0.9487, 0.9695], ["O", 0.9185, 0.567, 0.3012], ["Zr", 0.7045, 0.4225, 0.0263], ["O", 0.0431, 0.408, 0.7657], ["O", 0.5674, 0.6444, 0.779], ["Zr", 0.5009, 0.2705, 0.7793], ["O", 0.3833, 0.9853, 0.9604], ["O", 0.8743, 0.3442, 0.9733], ["O", 0.403, 0.1667, 0.6277], ["O", 0.1971, 0.5169, 0.634], ["Zr", 0.3626, 0.4892, 0.5484], ["Zr", 0.6792, 0.707, 0.122], ["O", 0.0991, 0.8415, 0.1463], ["O", 0.1512, 0.1165, 0.9546], ["O", 0.3687, 0.5618, 0.2492], ["O", 0.0332, 0.8729, 0.9055], ["O", 0.9722, 0.9942, 0.6483], ["Zr", 0.0802, 0.0194, 0.8069], ["O", 0.7516, 0.4271, 0.3901], ["O", 0.6264, 0.3862, 0.8634], ["O", 0.3283, 0.7612, 0.0491], ["Zr", 0.4344, 0.8966, 0.1251], ["Zr", 0.5203, 0.4183, 0.2897], ["O", 0.7915, 0.7601, 0.2974], ["O", 0.3244, 0.2819, 0.8675], ["O", 0.3141, 0.5294, 0.9677], ["O", 0.9032, 0.0861, 0.8582], ["O", 0.7073, 0.603, 0.5952], ["O", 0.7291, 0.9055, 0.807], ["Zr", 0.2915, 0.8043, 0.6615], ["O", 0.5697, 0.8207, 0.2319], ["Zr", 0.7301, 0.2848, 0.5011], ["Sc", 0.6091, 0.1463, 0.1468], ["O", 0.8393, 0.8025, 0.0753], ["Zr", 0.0128, 0.5857, 0.6654], ["O", 0.2981, 0.7252, 0.8178], ["Zr", 0.9663, 0.4063, 0.3524], ["O", 0.2458, 0.9763, 0.7238], ["O", 0.3993, 0.4339, 0.7194], ["O", 0.9086, 0.9617, 0.3896], ["Zr", 0.4593, 0.7012, 0.3557], ["O", 0.4847, 0.8697, 0.7139], ["O", 0.6703, 0.0149, 0.021], ["Zr", 0.0146, 0.2277, 0.0366], ["O", 0.8351, 0.2341, 0.6572], ["O", 0.6896, 0.102, 0.514], ["O", 0.5796, 0.2519, 0.3637], ["O", 0.4348, 0.0846, 0.1711], ["O", 0.3994, 0.3425, 0.1525], ["O", 0.82, 0.5681, 0.0633], ["O", 0.175, 0.931, 0.5028], ["Sc", 0.0056, 0.2872, 0.6224], ["O", 0.3148, 0.0962, 0.4034], ["O", 0.5204, 0.962, 0.4235], ["Zr", 0.2278, 0.438, 0.8174], ["O", 0.9554, 0.2792, 0.2065], ["O", 0.557, 0.8033, 0.9958], ["O", 0.5145, 0.1779, 0.9509], ["Zr", 0.9827, 0.8461, 0.5254], ["O", 0.7232, 0.0569, 0.263], ["O", 0.6145, 0.7538, 0.4595], ["Zr", 0.3336, 0.1673, 0.0139], ["O", 0.1031, 0.758, 0.6508]]}, "run_times": ["r²SCAN and HSE06 on the channel's crystal in our DFT code (4 atoms): 11 s on 16 vCPUs (Intel Xeon).", "melt, quench and vibrations of the glass with PET-MAD, 6 runs (103 atoms): 1,187 to 2,094 s each on 4 vCPUs (AMD EPYC, Intel Xeon).", "r²SCAN relaxation of the glass in our DFT code, 6 runs (103 atoms): 127 to 1,680 s each on 16 vCPUs (AMD EPYC, Intel Xeon).", "levels of the glass in our DFT code, once with HSE06 and twice with dielectric-dependent PBE0, 6 runs (103 atoms): 206 to 635 s each on 16 vCPUs (AMD EPYC, Intel Xeon).", "melt and quench of the insulator on the channel with PET-MAD, 10 runs (283 atoms): 643 to 2,051 s each on 16 vCPUs (AMD EPYC, Intel Xeon).", "r²SCAN relaxation of the stack in our DFT code, 10 runs (373 atoms): 354 to 1,559 s each on 16 vCPUs (AMD EPYC, Intel Xeon)."]}